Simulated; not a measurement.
{"formula": "CaCr2(P2O7)2", "space_group": "P1", "property": "effective masses", "method": {"name": "r²SCAN+U without spin–orbit coupling or phonons, as the bare bands' conductivity masses, averaged over each edge's carriers at 300 K", "program": "The DFT code and BoltzTraP2 26.3.1"}, "notes": ["A carrier's mass is the harmonic mean over directions.", "The distance to the next band is the least at one k-point, among the states within 0.1 eV of the edge.", "The moments are held in their order, which a real crystal may have lost at 300 K. Another order, even of nearly the same energy, can halve or double a heavy mass.", "Values are capped at 50 mₑ. A heavier mass is only rough, and the interpolation's noise can make it far too light.", "These masses can depend strongly on the U, and with the same U two codes differed by a quarter in one of our tests. Real carriers in such a crystal may hop as small polarons, which are left out.", "The remaining notes are on the crystal's structure and ground state.", "In our tests on oxides, the gap in r²SCAN with a U missed measured ones by 0.5 eV on average, and was about as often too wide as too narrow.", "r²SCAN+U can choose the wrong magnetic order, or give one to a crystal that really has none."], "caution": "Some of these results are doubtful; see the notes after them.", "structure": {"cell": {"a": 6.276, "b": 6.311, "c": 6.923, "alpha": 65.06, "beta": 86.52, "gamma": 82.13}, "sites": [["Ca", "1a", -0.0132, -0.0024, 0.007], ["Cr", "1a", 0.5365, 0.5625, 0.1254], ["Cr", "1a", 0.8247, 0.7178, 0.7015], ["P", "1a", 0.0526, 0.4327, 0.1634], ["P", "1a", 0.3067, 0.8494, 0.6784], ["P", "1a", 0.5683, 0.9853, 0.2702], ["P", "1a", 0.7821, 0.2998, 0.5644], ["O", "1a", 0.1252, 0.2426, 0.0958], ["O", "1a", 0.1362, 0.7017, 0.675], ["O", "1a", 0.2184, 0.5948, 0.1492], ["O", "1a", 0.2342, 0.033, 0.7561], ["O", "1a", 0.3848, 0.9749, 0.4373], ["O", "1a", 0.513, 0.6886, 0.7988], ["O", "1a", 0.5148, 0.8768, 0.1243], ["O", "1a", 0.5833, 0.4259, 0.4327], ["O", "1a", 0.5988, 0.241, 0.1379], ["O", "1a", 0.7781, 0.8514, 0.3924], ["O", "1a", 0.7819, 0.0361, 0.6988], ["O", "1a", 0.8392, 0.3957, 0.7204], ["O", "1a", 0.8515, 0.6028, 0.0351], ["O", "1a", 0.9791, 0.325, 0.4032]], "relaxed_in": "r²SCAN+U (U = 1 eV on Cr)", "starting_structure": "a calculated one from the Alexandria database"}, "values": {"electron_mass_mₑ": 3.1, "electron_masses_by_direction_mₑ": {"along a": 1.0, "at 4° from c": "over 50", "normal to the ac plane": "over 50"}, "electron_density_of_states_mass_mₑ": 6.7, "effective_density_of_conduction_states_at_300_K_per_cm3": 4.3e+20, "distance_to_the_next_conduction_band_of_its_spin_eV": 0.29, "hole_mass_mₑ": 6.8, "hole_masses_by_direction_mₑ": {"at 3° from a": 2.5, "at 7° from c": 28, "normal to the ac plane": "over 50"}, "hole_density_of_states_mass_mₑ": 7.1, "effective_density_of_valence_states_at_300_K_per_cm3": 4.7e+20, "distance_to_the_next_valence_band_of_its_spin_eV": 0.18}, "ground_state": {"method": "r²SCAN+U", "program": "dft", "energy_above_hull_meV_per_atom": 19, "magnetic_order": "antiferromagnetic"}, "notes_on_the_results": {"notes": ["Electrons: 1.03 mₑ along a, 120 at 4° from c and 5400 normal to the ac plane, with a harmonic mean of 3.06. Their density-of-states mass, with all bands and valleys, is 6.67 mₑ. At the edge's own wavevector, the next band of its spin lies 0.37 eV higher. Among the states within 0.1 eV of the edge, that vertical distance falls to about 0.29 eV.", "Holes: 2.50 mₑ at 3° from a, 27.5 at 7° from c and 370 normal to the ac plane, with a harmonic mean of 6.83. Their density-of-states mass, with all bands and valleys, is 7.06 mₑ. At the edge's own wavevector, the next band of its spin lies 0.32 eV lower. Among the states within 0.1 eV of the edge, that vertical distance falls to about 0.18 eV.", "The magnetic cell is twice as large as the crystal's primitive cell. That folds the bands, so the next band can be the same one, brought from another wavevector."], "on_the_method": {"known_error": "We have no test on magnets or on bands as narrow as its electrons' and holes', whose masses depend strongly on the functional and the U, and whose real carriers often hop as small polarons."}}, "run_times": {"this_property": ["r²SCAN+U single point with band energies, 4 runs (42 atoms, 90 k-points, spin-polarised): from 2.1 min (bands at 61 k-points) to 6.7 min (bands at 320 k-points) on 16 vCPUs (AMD EPYC), summing to 19 min.", "BoltzTraP2, band interpolation and Boltzmann transport (42 atoms, 12 bands, 312 irreducible k-points): 7 s on 4 vCPUs (Intel Xeon).", "Together these used 5.1 vCPU-hours."]}}